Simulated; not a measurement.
{"formula": "ScAgAl", "space_group": "P-6m2", "property": "core-level shift in X-ray photoemission", "of": {"line": "Sc 2p", "reference": "scandium, in space group 194"}, "method": {"name": "r²SCAN without spin–orbit coupling, with a core electron lifted to the Fermi level on one atom in a supercell of 36 atoms, and the valence electrons relaxed (ΔSCF). Our own script subtracts the reference crystal's result", "program": "VASP 6.6.1", "known_error": "Our only tests on magnets were ten lines of Fe, Co, Ni, NiO, Co₃Sn₂S₂, CuBi₂O₄ and VN (to which r²SCAN gives moments), of which divalent Cu's lay 1.5 eV below the measured one, and the others from 0.7 below to 0.4 above, while in ionic oxides without moments most lines were about 1 eV too high."}, "notes": ["A positive shift is a higher binding energy than the reference's. The initial-state part is from the level's depth in the ground state, and the screening part is positive where the hole is screened less well than in the reference. Satellites, vibrations and surfaces are left out.", "The level's depth is from the crystal's own cell, and the screening part from two runs of the supercell with the same settings, with the hole and without. There the hole's atom is a species of its own, and the others may have softer PAW files.", "The reference was calculated at its measured structure."], "caution": "The crystal's structure or ground state is in some doubt; see the notes after the results.", "values": {"binding_energy_from_the_fermi_level_eV": 398.73, "binding_energy_shift_eV": 0.43, "initial_state_part_eV": 0.38, "screening_part_eV": 0.06, "counted_from": "the Fermi level", "reference_counted_from": "the Fermi level"}, "structure": {"cell": {"a": 4.52, "c": 3.183}, "sites": [["Sc", "1a", 0, 0, 0], ["Ag", "1d", "1/3", "2/3", 0.5], ["Al", "1f", "2/3", "1/3", 0.5]], "relaxed_in": "r²SCAN", "starting_structure": "a calculated one from the Alexandria database"}, "ground_state": {"method": "r²SCAN", "program": "our DFT code", "energy_above_hull_meV_per_atom": 23, "magnetic_order": "ferromagnetic"}, "notes_on_the_results": {"notes": ["The spins were started in the crystal's ferromagnetic order. The reference, scandium, is calculated with no moments allowed, so any shift includes what the moments themselves do.", "The remaining notes are on the crystal's structure and ground state.", "Learned potentials relaxed some other structures of this formula and put them higher, and DFT didn't calculate them, so one may still be lower.", "DFT often gives a metal weak moments that the real one lacks, so this one's may not be real."]}, "run_times": {"this_property": ["VASP, r²SCAN ground state with its core levels, 2 runs: 26 s (2 atoms, 5,200 k-points) and 97 s (3 atoms, 4,725 k-points, spin-polarised) on 16 vCPUs (AMD EPYC).", "VASP, r²SCAN ΔSCF core-level binding energy from a ground state and a core-hole run, 2 runs (36 atoms): 11 min (48 k-points) and 20 min (4×4×4 k-mesh, spin-polarised) on 16 vCPUs.", "Together these used 8.9 vCPU-hours.", "Its runs, timed or not, include those on its reference."]}}